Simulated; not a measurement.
{"formula": "BaLa2IrO6(O2)", "space_group": "P2/m", "property": "electric field gradients and quadrupole couplings", "method": {"name": "r²SCAN", "program": "dft", "known_error": "These runs use the DFT code's usual PAW data, as the ground state did."}, "notes": ["The gradients are for atoms at rest. Vzz is the tensor's principal value of largest size. A coupling is the size of eQVzz/h, for the isotope's tabulated quadrupole moment Q (Stone, IAEA, INDC(NDS)-0833, 2021). A site's number counts its element's sites in the structure's order.", "Spin–orbit coupling is left out, which can move the gradients at and beside Ir. In our tests it moved some heavy elements' by next to nothing, and Bi's in Bi₂Se₃ by over half.", "The gradients are those of the magnetic state, whose order, uneven filling of the orbitals or slight distortion can give a site a gradient or an asymmetry that the structure's symmetry forbids. Where it makes a site's atoms differ, the largest is given. An NQR line leaves out the hyperfine field of that order, which would split it.", "The gradient at Ir depends on how its open d shell is filled, which spin–orbit coupling, left out here, can change. In our tests on four salts of Fe with nearly degenerate d orbitals, the splittings were mostly 1.6 to 3 times too large.", "The remaining notes are on the crystal's structure and ground state.", "With spin–orbit coupling a gap in r²SCAN is usually too narrow, so it needn't be nearer the real one than the gap without.", "The magnetic orders were compared without spin–orbit coupling, which is strong on Ir, and can change which is lowest.", "r²SCAN can choose the wrong magnetic order, or give one to a crystal that really has none."], "caution": "The crystal's structure or ground state is in some doubt; see the notes after the results.", "values": {"sites": {"Ba": {"Vzz_1e21_V_per_m2": 4.95, "asymmetry": 0.45, "isotope": "137Ba", "quadrupole_coupling_size_MHz": 28.3, "highest_NQR_line_MHz": 14.6}, "La": {"Vzz_1e21_V_per_m2": -7.47, "asymmetry": 0.57, "isotope": "139La", "quadrupole_coupling_size_MHz": 37.2, "highest_NQR_line_MHz": 7.7}, "Ir": {"Vzz_1e21_V_per_m2": 6.07, "asymmetry": 0.1, "Vzz_axis": "at 68° to its shortest bond (to O)", "isotope": "191Ir", "quadrupole_coupling_size_MHz": 120, "highest_NQR_line_MHz": 59.9}, "O1": {"Vzz_1e21_V_per_m2": 7.12, "asymmetry": 0.2, "isotope": "17O", "quadrupole_coupling_size_MHz": 4.4, "highest_NQR_line_MHz": 1.31}, "O2": {"Vzz_1e21_V_per_m2": 29.4, "asymmetry": 0.1, "isotope": "17O", "quadrupole_coupling_size_MHz": 18.2, "highest_NQR_line_MHz": 5.45}, "O3": {"Vzz_1e21_V_per_m2": 6.87, "asymmetry": 0.08, "isotope": "17O", "quadrupole_coupling_size_MHz": 4.25, "highest_NQR_line_MHz": 1.27}}}, "structure": {"cell": {"a": 4.39, "b": 5.42, "c": 7.226, "beta": 107.24}, "sites": [["Ba", "1a", 0, 0, 0], ["La", "2n", 0.3352, 0.5, 0.7004], ["Ir", "1g", 0.5, 0, 0.5], ["O", "2m", 0.3911, 0, 0.742], ["O", "2n", 0.167, 0.5, 0.001], ["O", "4o", 0.2081, 0.2632, 0.3864]], "relaxed_in": "r²SCAN", "starting_structure": "a calculated one from the Alexandria database"}, "ground_state": {"method": "r²SCAN", "program": "dft", "energy_above_hull_meV_per_atom": 44, "magnetic_order": "antiferromagnetic"}, "notes_on_the_results": {"notes": ["By Löwdin's projections in the DFT code, Ir's d orbitals hold 6.59 electrons, and dxy + dx²−y² − (dxz + dyz)/2 − dz² is −0.07, with z along the axis of Vzz. These counts move charge from anions to cations, so they compare only between sites with like neighbours, and to about 0.03 electron. A positive imbalance makes Vzz more positive, but uneven p orbitals, which aren't counted, often outweigh it.", "The gradient at Ir is less sure than the known error says.", "The remaining notes are on the crystal's structure and ground state.", "Without a U, the gap in r²SCAN of a compound with moments on an open d shell can be several times too narrow."]}, "run_times": {"this_property": ["r²SCAN single point with electric field gradients (24 atoms, 128 k-points, spin-polarised): 78 s on 4 vCPUs (Intel Xeon).", "r²SCAN single point (24 atoms, 128 k-points, spin-polarised): 31 s on 16 vCPUs (AMD EPYC).", "Together these used 13 vCPU-minutes."]}}